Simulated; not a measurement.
{"property": "XPS core-level shifts at a defect", "host": "β-Si₃N₄", "formula": "Si3N4", "space_group": "P6_3/m", "defect": "an interstitial Au", "symbol": "Au_i(+1)", "charge": 1, "series": ["Core-level shifts of Au in β-Si₃N₄", "Core-level shifts of the host's atoms around an interstitial guest in β-Si₃N₄"], "method": "Every value is calculated by DFT, and not measured, in the plane-wave PAW program VASP 6.6.1. The cell has 168 sites, on a lattice from r²SCAN in our DFT code, with one mean-value k-point, a cutoff of 410 eV and the PAW files Au, N and Si_GW. The start is the lowest state of this charge in an earlier search of many sites, shapes and spins, in r²SCAN and HSE06. Its relaxation is in the meta-GGA r²SCAN, as a closed shell. That state's bonds, charges and core levels are used to choose at most three atoms, within 5.5 Å of the defect. On that structure, r²SCAN, the screened hybrid HSE06 and the GGA PBEsol give each one's binding energy as the difference of two total energies (ΔSCF), without and with a whole core hole. Its electron leaves the cell, the valence electrons relax, and the atoms and the other core electrons are held. The hole has no spin, and there is no spin–orbit coupling. Such an energy holds a constant of the PAW file, so only its shift is given, from a reference in the same supercell. Our own code aligns each cell with the perfect one by its far atoms' core levels, and takes out the potential of a charged defect's images, as Kumagai and Oba's point charges (Phys. Rev. B 89, 195205) in the crystal's calculated static permittivity. Bader charges are from critic2, with the smooth valence density summed in the whole density's basins, so they can differ from all-electron ones. The warm-ups start from neutral atoms' density, which in a charged cell draws a harmless warning from VASP's mixer (BRMIX).", "definitions": "A positive shift is to a higher binding energy. It's that between two peaks of one sample, with one Fermi level, in the limit of few defects. A defect that moves the Fermi level also moves all the peaks together, which isn't counted. A charged defect's own potential is counted, with no screening by free carriers or by a nearby defect of the other sign. The initial-state part is from the Kohn–Sham core level in the ground state, and the screening part is the rest, which is negative where the electrons screen the hole better than at the reference. The final state is the one that an SCF with a closed shell reached, and there are no satellites, widths or intensities. Few atoms lie beside a dilute defect, so a shift doesn't show that its peak could be seen. A small v is a vacancy.", "lab_check": "This method missed its lab check, whose mark was a mean miss of 25%. On 36 shifts of a host's atom with one or two known bonds changed, r²SCAN's mean miss was 0.63 eV, or 56% of the measured shifts' mean size (59% in HSE06 and 52% in PBEsol). Of the 34 that were measured at 0.3 eV or more, it gave 33 the right sign and 1 almost no shift, but it gave the smaller shift of Si–H in silicon the wrong sign. All are lines of O, C, Si, Ge or As, so no metal's line was checked, and none was measured at a lone defect in a bulk crystal. They are of the same bond at a surface, at an interface or in a film, where its strain, screening and charge differ. Our shift was too large in 13 of the 14 where our defect was charged (mostly O–H), and too small in 15 of the 22 where it was neutral. On 6 shifts between two forms of a guest, mostly in heavily doped or implanted samples, r²SCAN's mean miss was 2.55 eV (89%), with every sign right. Most of that miss is from two shifts in SiO₂ between forms of opposite charge, which it made about 2.5 times too large.", "known_error": "In our tests in r²SCAN, a cell about twice as large moved 35 shifts at 16 charged defects by a mean 0.02 eV (1.5% of their mean size) and at most 0.08, and 12 shifts at 6 neutral ones by a mean 0.04 eV (6%) and at most 0.15, at a deep defect in silicon. A cutoff of 600 eV with harder PAW files for the light elements moved 20 shifts by a mean 0.01 eV (0.7%). Like atoms' core levels in the perfect cells differ by up to 0.04 eV, and mostly by under 0.01, so a shift of under 0.1 eV means little. Searching 47 defects again, with three times the random moves, found a state that was over 0.1 eV lower at 5 of their 154 stable charges (3%), all in oxides.", "notes": ["A list of an atom's neighbours stops at twelve or fourteen, and may skip mere contacts, so more atoms can lie within its range of lengths.", "Au's PAW file holds its 5s and 5p shells frozen. It wasn't tested, but in our tests on gas molecules such files made W's and Pt's 4f shifts 31 and 4% larger than all-electron ΔSCF's in PySCF.", "In our tests on a few gas molecules, the frozen core of this PAW file for Si made Si 2p shifts about 10% larger than all-electron ΔSCF's in PySCF with bonds to F or Cl, and about 20% with bonds to O."], "lines": [{"line": "Au 4f", "atom": "Au1", "which": "the defect's own Au", "neighbours_in_r²SCAN": "9 N at 2.37 to 2.86 Å and 3 Si at 2.74 Å", "Bader_charge_in_r²SCAN_e": 0.3, "against": "the line of Au_Si(-3) in the same crystal", "shift_eV": {"r²SCAN": 2.82, "HSE06": 2.95, "PBEsol": 2.69}, "agreement_between_methods": "The three methods agree on the sign. They span 0.26 eV, or 9% of their mean size.", "parts_in_r²SCAN_eV": {"initial_state": 2.35, "screening": 0.47}, "alignment_and_images_included_in_r²SCAN_eV": 1.78, "reference_sites_in_r²SCAN": [{"neighbours": "4 N at 2.01 to 2.46 Å and 1 Si at 2.51 Å", "Bader_charge_e": 0.2}]}, {"line": "N 1s", "atom": "N2", "which": "of the N at and around the defect, the one with the largest initial-state shift, which is on or near a site of its own, 2.4 Å from the nearest part of the defect", "neighbours_in_r²SCAN": "3 Si at 1.77 to 1.78 Å and 1 Au at 2.37 Å", "Bader_charge_in_r²SCAN_e": -2.2, "against": "the line of N on the same kind of site in the perfect crystal", "shift_eV": {"r²SCAN": 0.9, "HSE06": 0.95, "PBEsol": 0.9}, "shift_from_the_mean_line_of_all_its_sites_eV": {"r²SCAN": 1.0, "HSE06": 1.05, "PBEsol": 1.0}, "agreement_between_methods": "The three methods agree on the sign. They span 0.05 eV, or 5% of their mean size.", "parts_in_r²SCAN_eV": {"initial_state": 1.34, "screening": -0.44}, "alignment_and_images_included_in_r²SCAN_eV": 0.55, "reference_sites_in_r²SCAN": [{"is_this_atom's": true, "share": 0.75, "neighbours": "3 Si at 1.73 to 1.74 Å", "Bader_charge_e": -2.31, "shift_from_the_mean_eV": 0.1}, {"share": 0.25, "neighbours": "3 Si at 1.73 Å", "Bader_charge_e": -2.31, "shift_from_the_mean_eV": -0.3}]}, {"line": "Si 2p", "atom": "Si7", "which": "of the Si at and around the defect, the one with the largest initial-state shift, which is on or near a site of its own, 2.7 Å from the nearest part of the defect", "neighbours_in_r²SCAN": "4 N at 1.71 to 1.78 Å", "Bader_charge_in_r²SCAN_e": 3.07, "against": "the line of Si in the perfect crystal", "shift_eV": {"r²SCAN": 0.67, "HSE06": 0.7, "PBEsol": 0.65}, "agreement_between_methods": "The three methods agree on the sign. They span 0.05 eV, or 7% of their mean size.", "parts_in_r²SCAN_eV": {"initial_state": 0.74, "screening": -0.07}, "alignment_and_images_included_in_r²SCAN_eV": 0.55, "reference_sites_in_r²SCAN": [{"neighbours": "4 N at 1.73 to 1.74 Å", "Bader_charge_e": 3.08}]}], "structure_in_r²SCAN": {"shape": "One Au lies between the sites, with 9 N at 2.37 to 2.86 Å and 3 Si at 2.74 Å.", "largest_force_eV_per_Å": 0.03, "triplet_above_the_closed_shell_at_this_structure_and_k_point_eV": 3.18, "nearest_and_most_shifted_atoms": {"columns": "atom, x, y and z (Å from the defect's middle), Bader charge (e), and initial-state shift (eV; Au 4f, N 1s and Si 2p) from its own site in the perfect crystal, or for one of the defect's own atoms from its reference", "rows": ["Au1 0.000 0.000 0.000 +0.30 +2.35", "N2 -2.363 0.194 -0.002 -2.20 +1.34", "N3 1.350 1.949 -0.001 -2.20 +1.33", "N4 1.013 -2.144 -0.001 -2.20 +1.33", "Si5 -0.248 2.732 -0.002 +3.07 +0.74", "Si6 2.490 -1.152 -0.002 +3.07 +0.74", "Si7 -2.243 -1.581 -0.002 +3.07 +0.74", "N8 -1.047 2.218 1.460 -2.29 +0.65", "N9 -1.397 -2.016 1.459 -2.29 +0.66", "N10 2.445 -0.202 1.460 -2.29 +0.66", "N11 -1.047 2.218 -1.463 -2.29 +0.65", "N12 -1.397 -2.016 -1.463 -2.29 +0.65", "N13 2.445 -0.202 -1.463 -2.29 +0.65", "Si14 -2.439 1.169 1.475 +3.08 +0.65", "Si15 0.208 -2.697 1.475 +3.08 +0.65", "Si16 2.232 1.528 1.476 +3.08 +0.65"]}, "references": {"Au_Si(-3)": "One Au lies 0.65 Å from a 4-fold site of Si, with 4 N at 2.01 to 2.46 Å and 1 Si at 2.51 Å."}, "primitive_cell_Å": ["0.0000 0.0000 -2.9061", "3.8027 -6.5865 0.0000", "-7.6055 0.0000 0.0000"], "supercell_matrix": [[0, 2, 1], [0, 1, -1], [-4, -1, 0]], "nearest_image_Å": 13.2}, "run_times": ["r²SCAN relaxation in VASP, with core levels and a triplet's single point, 2 runs (168 to 169 atoms): 956 to 1,561 s each on 16 vCPUs (AMD EPYC, Intel Xeon).", "r²SCAN relaxation of the perfect cell in VASP, with core levels and Bader charges (168 atoms): 447 s on 16 vCPUs (AMD EPYC).", "r²SCAN single points without a core hole and with each, in VASP, from a semilocal warm-up, 4 runs (168 to 169 atoms): 382 to 1,201 s each on 16 vCPUs (AMD EPYC, Intel Xeon).", "HSE06 single point without a core hole, in VASP, from a semilocal warm-up, 3 runs (168 to 169 atoms): 684 to 1,150 s each on 16 vCPUs (AMD EPYC, Intel Xeon).", "HSE06 single point with a core hole, in VASP, from a semilocal warm-up, 7 runs (168 to 169 atoms): 680 to 1,263 s each on 16 vCPUs (AMD EPYC, Intel Xeon).", "PBEsol single points without a core hole and with each, in VASP, from a semilocal warm-up, 4 runs (168 to 169 atoms): 148 to 544 s each on 16 vCPUs (AMD EPYC, Intel Xeon).", "PBEsol single point without a core hole, in VASP, from a semilocal warm-up (168 atoms): 168 s on 16 vCPUs (AMD EPYC).", "r²SCAN single point in VASP, and its Bader charges in critic2, 3 runs (168 to 169 atoms): 192 to 281 s each on 16 vCPUs (AMD EPYC)."]}